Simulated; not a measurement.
{"formula": "CmTa2O7", "space_group": "C2/m", "property": "electric field gradients and quadrupole couplings", "method": {"name": "r²SCAN", "program": "dft", "known_error": "In our tests on 74 crystals, none a known magnet or with a U, 83 quadrupole couplings lay typically 10% from the measured ones, but small ones can be far off, and in four salts with nearly degenerate d orbitals Fe's Mössbauer splittings were mostly 1.6 to 3 times too large."}, "notes": ["The gradients are for atoms at rest. Vzz is the tensor's principal value of largest size. A coupling is the size of eQVzz/h, for the isotope's tabulated quadrupole moment Q (Stone, IAEA, INDC(NDS)-0833, 2021). A site's number counts its element's sites in the structure's order.", "Spin–orbit coupling is left out, which can move the gradients at and beside Cm and Ta. In our tests it moved some heavy elements' by next to nothing, and Bi's in Bi₂Se₃ by over half.", "The gradients are those of the magnetic state, whose order, uneven filling of the orbitals or slight distortion can give a site a gradient or an asymmetry that the structure's symmetry forbids. Where it makes a site's atoms differ, the largest is given. An NQR line leaves out the hyperfine field of that order, which would split it.", "The remaining notes are on the crystal's structure and ground state.", "Nearly all the compounds of Cm from which the hull is built are copies of like elements' compounds, so a missing competing phase is likelier than usual.", "A partly filled 5f shell has several states in r²SCAN, and a calculation can end in one that is up to 0.1 eV per atom above the lowest, with another gap and another ranking of the magnetic orders.", "The ground state's moments on curium are the spins alone, without the orbital moments that spin–orbit coupling brings. The real moments on curium, and their order, may be quite different, or they may vanish.", "Without a U, r²SCAN can turn an insulating oxide or halide with moments into a metal.", "r²SCAN can choose the wrong magnetic order in a metal."], "caution": "Some of these results are doubtful; see the notes after them.", "values": {"sites": {"Cm": {"Vzz_1e21_V_per_m2": null}, "Ta1": {"Vzz_1e21_V_per_m2": 5.02, "asymmetry": 0.01, "isotope": "181Ta", "quadrupole_coupling_size_MHz": 385, "highest_NQR_line_MHz": 82.5}, "Ta2": {"Vzz_1e21_V_per_m2": 13.6, "asymmetry": 0.25, "isotope": "181Ta", "quadrupole_coupling_size_MHz": 1040, "highest_NQR_line_MHz": 221}, "O1": {"Vzz_1e21_V_per_m2": 2.25, "asymmetry": 0.97, "isotope": "17O", "quadrupole_coupling_size_MHz": 1.39, "highest_NQR_line_MHz": 0.37}, "O2": {"Vzz_1e21_V_per_m2": -2.87, "asymmetry": 0.76, "Vzz_axis": "at 84° to its shortest bond (to Ta)", "isotope": "17O", "quadrupole_coupling_size_MHz": 1.77, "highest_NQR_line_MHz": 0.488}, "O3": {"Vzz_1e21_V_per_m2": -2.89, "asymmetry": 0.22, "Vzz_axis": "at 32° to its shortest bond (to Ta)", "isotope": "17O", "quadrupole_coupling_size_MHz": 1.79, "highest_NQR_line_MHz": 0.531}, "O4": {"Vzz_1e21_V_per_m2": 3.84, "asymmetry": 0.35, "Vzz_axis": "along b", "isotope": "17O", "quadrupole_coupling_size_MHz": 2.37, "highest_NQR_line_MHz": 0.696}, "O5": {"Vzz_1e21_V_per_m2": -2.06, "asymmetry": 0.47, "Vzz_axis": "along b", "isotope": "17O", "quadrupole_coupling_size_MHz": 1.28, "highest_NQR_line_MHz": 0.368}, "O6": {"Vzz_1e21_V_per_m2": -1.35, "asymmetry": 0.69, "Vzz_axis": "at 75° to its shortest bond (to Ta)", "isotope": "17O", "quadrupole_coupling_size_MHz": 0.833, "highest_NQR_line_MHz": 0.232}, "O7": {"Vzz_1e21_V_per_m2": 2.7, "asymmetry": 0.29, "Vzz_axis": "at 24° to its shortest bond (to Ta)", "isotope": "17O", "quadrupole_coupling_size_MHz": 1.67, "highest_NQR_line_MHz": 0.494}}}, "structure": {"cell": {"a": 15.541, "b": 3.841, "c": 8.221, "beta": 96.48}, "sites": [["Cm", "4i", 0.1915, 0, 0.1717], ["Ta", "4i", 0.3916, 0, 0.5228], ["Ta", "4i", 0.4282, 0, 0.1303], ["O", "4i", 0.0911, 0, 0.8919], ["O", "4i", 0.1078, 0, 0.4266], ["O", "4i", 0.3001, 0, 0.6654], ["O", "4i", 0.3014, 0, 0.9935], ["O", "4i", 0.3329, 0, 0.3067], ["O", "4i", 0.4441, 0, 0.8887], ["O", "4i", 0.4862, 0, 0.3592]], "relaxed_in": "r²SCAN", "starting_structure": "a guess, made by putting other elements into another crystal's structure, with its cell estimated from like compounds, by learned potentials and a fit to DFT's volumes"}, "ground_state": {"method": "r²SCAN", "program": "dft", "energy_above_hull_meV_per_atom": 86, "magnetic_order": "ferromagnetic", "kind_of_order_is_decided_in_this_method": false}, "notes_on_the_results": {"notes": ["In 10²¹ V/m², Vzz comes out as +32.2 (asymmetry 0.60) at Cm. That isn't given as a value, since the f shell may be partly filled, and this calculation can't be relied on for which of its orbitals are filled.", "By Löwdin's projections, O2's p orbital along the axis of Vzz holds 1.70 electrons, and the two across it 1.62 each on average; O3's p orbital along the axis of Vzz holds 1.66 electrons, and the two across it 1.59 each on average; O4's p orbital along the axis of Vzz holds 1.52 electrons, and the two across it 1.64 each on average. These counts move charge from anions to cations, so they compare only between sites with like neighbours, and to about 0.03 electron. In our tests an imbalance of under 0.2 electron followed the gradient poorly.", "At Ta1 and Ta2, a coarser mesh of k-points may change the gradient by up to a quarter, or by 0.04 × 10²¹ V/m² where it is small.", "Where the asymmetry is near 1, Vzz's sign and axis say little.", "The remaining notes are on the crystal's structure and ground state.", "The magnetic order is undecided, since the lowest states are too close to rank with confidence.", "r²SCAN puts the filled 5f levels of curium too high and the empty ones too low, which can close a gap, and then makes its magnetic order unreliable."]}, "run_times": {"this_property": ["r²SCAN single point with electric field gradients, 2 runs (20 atoms, spin-polarised): 60 s (400 k-points) and 2.2 min (864 k-points) on 16 vCPUs (Intel Xeon).", "r²SCAN single point (20 atoms, 480 k-points, spin-polarised): 2.6 min on 16 vCPUs (Intel Xeon).", "Together these used 93 vCPU-minutes."]}}